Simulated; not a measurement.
{"formula": "Na2CeYTe4", "space_group": "P2/m", "property": "orbital make-up of the electronic states", "method": {"name": "r²SCAN+rVV10, with Löwdin's projections of the states", "program": "our DFT code", "known_error": "In our tests on 61 crystals, our DFT code and VASP agreed within 0.05 eV on a centre and 1 point on a share nine times in ten, but another choice of orbitals often changes a share by 10 to 60% of itself, and typically moves a centre by 0.1 eV, or by 0.3 for an early metal's d and 0.7 for a metal's p."}, "notes": ["Our DFT code projects the states on free atoms' orbitals, made orthogonal by Löwdin's method, and our own script averages over energy, so counts and shares are approximate.", "A shell's centre is the mean energy of the middle 80% of its filled states, over all its element's atoms, and its marks are the means around their 10% and 90% points. Its count includes its share of the bonds, so a formally empty shell has one too.", "Energies are from the valence-band top, and states are counted down to −12 eV, or −17 for Ce 5d, Y 4d, Te 5s and Te 5p. A shell may have gaps between its marks, so its centre is a mean and needn't be a level. Weight in a distant band can pull a mark far out, and the centre too.", "The shares of the highest filled and the lowest empty state are means over any states that are degenerate with them. Those within 0.3 eV can differ, since a flatter band nearby can outweigh that state.", "The rest of the states lies in shells that aren't named, such as most elements' outer s, or in no orbital, as between the atoms. Most metals' empty p shells aren't projected on, so their neighbours' counts and shares take in part of that weight.", "The d shells of Ce and Y are wide enough to take in part of the neighbours' states, so their weight in the filled states can be too high.", "These states are calculated without spin–orbit coupling, which would split Ce 4f and Te 5p.", "The remaining notes are on the crystal's structure and ground state.", "r²SCAN leaves the 4f electron of trivalent Ce at the Fermi level, which can make an insulator a metal. A partly filled 4f shell has several states in r²SCAN, and a calculation can end in one that is up to 0.1 eV per atom above the lowest.", "r²SCAN+rVV10 can choose the wrong magnetic order, or give one to a crystal that really has none."], "caution": "The crystal's structure or ground state is in some doubt; see the notes after the results.", "structure": {"cell": {"a": 7.775, "b": 4.485, "c": 7.853, "beta": 109.22}, "sites": [["Na", "1a", 0, 0, 0], ["Na", "1e", 0.5, 0.5, 0], ["Ce", "1f", 0, 0.5, 0.5], ["Y", "1g", 0.5, 0, 0.5], ["Te", "2m", 0.2554, 0, 0.7417], ["Te", "2n", 0.2619, 0.5, 0.2626]], "relaxed_in": "r²SCAN+rVV10", "starting_structure": "a calculated one from the Alexandria database"}, "values": {"filled_shells": {"Ce 5d": {"electrons_per_atom": 1.8, "centre_eV": null, "lower_mark_eV": null, "upper_mark_eV": -1.7}, "Ce 4f": {"electrons_per_atom": 1.2, "centre_eV": -0.14, "lower_mark_eV": -1.5, "upper_mark_eV": 0.0}, "Y 4d": {"electrons_per_atom": 1.8, "centre_eV": null, "lower_mark_eV": null, "upper_mark_eV": -1.8}, "Te 5s": {"electrons_per_atom": 1.7, "centre_eV": -10.72, "lower_mark_eV": -11.0, "upper_mark_eV": -10.3}, "Te 5p": {"electrons_per_atom": 4.8, "centre_eV": -2.3, "lower_mark_eV": -3.4, "upper_mark_eV": -1.3}}, "shares_within_0.3_eV_of_the_valence_band_top_percent": {"Ce 4f": 99}, "shares_within_0.3_eV_of_the_conduction_band_bottom_percent": {"Ce 4f": 83, "Y 4d": 7, "Ce 5d": 5, "Te 5p": 3, "the rest": 2}, "shares_of_the_highest_filled_state_percent": {"Ce 4f": 99}, "shares_of_the_lowest_empty_state_percent": {"Y 4d": 45, "Ce 5d": 39, "Te 5p": 7, "the rest": 9}}, "ground_state": {"method": "r²SCAN+rVV10", "program": "our DFT code", "energy_above_hull_meV_per_atom": 4, "magnetic_order": "antiferromagnetic", "kind_of_order_is_decided_in_this_method": false}, "notes_on_the_results": {"notes": ["Part of Ce 5d lies far down, among the s bands, which pull its lower mark down to −9.4 eV, and can pull its centre too, which comes out at −3.08 eV, so neither is given as a value.", "Part of Y 4d lies far down, among the s bands, which pull its lower mark down to −9.0 eV, and can pull its centre too, which comes out at −2.97 eV, so neither is given as a value.", "The remaining notes are on the crystal's structure and ground state.", "The magnetic order is undecided, since the lowest states are too close to rank with confidence.", "The gap depends on the order: in r²SCAN+rVV10 and on the same k-points, another state, with a net moment of 1.0 μB per formula unit, has a gap that is 0.06 eV narrower.", "Beside the open 4f shell of trivalent Ce, the gap in r²SCAN+rVV10 usually opens at the 4f levels, and one of this size was typically a third of HSE06's in our tests."]}, "run_times": {"this_property": ["Our DFT code, r²SCAN+rVV10 single point with density of states (16 atoms, 4×4×4 k-mesh, 448-point k-mesh for the density of states, spin-polarised): 7.2 min on 16 vCPUs (Intel Xeon)."]}}